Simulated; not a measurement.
{"formula": "PdPuO4", "space_group": "P2_1/c", "property": "band gap", "method": {"name": "HSE06, without phonons or spin–orbit coupling", "program": "dft", "known_error": "We have no test on such magnets, and in our tests on four magnetic dioxides of actinides HSE06 missed the measured gap by 0.3 eV on average."}, "notes": ["Whether the gap is direct is judged in the zone of the magnetic cell, which is twice as large as the crystal's primitive cell and folds its bands.", "HSE06 with spin–orbit coupling isn't set up here for magnets.", "Spin–orbit coupling, which is left out, splits a partly filled f shell, and may change this gap markedly.", "The remaining notes are on the crystal's structure and ground state.", "A partly filled 5f shell has several states in r²SCAN, and a calculation can end in one that is up to 0.1 eV per atom above the lowest, with another gap and another ranking of the magnetic orders.", "r²SCAN puts the filled 5f levels of plutonium too high and the empty ones too low, so the real gap may be much wider than r²SCAN's, as it was by 1.5 to 2 eV in our tests of three dioxides.", "The ground state's two gaps alone don't show whether spin–orbit coupling has inverted the bands.", "r²SCAN can choose the wrong magnetic order, or give one to a crystal that really has none."], "caution": "Some of these results are doubtful; see the notes after them.", "structure": {"cell": {"a": 5.83, "b": 5.109, "c": 6.056, "beta": 116.86}, "sites": [["Pd", "2a", 0, 0, 0], ["Pu", "2d", 0.5, 0, 0.5], ["O", "4e", 0.1548, 0.1862, 0.3423], ["O", "4e", 0.3439, 0.6767, 0.6495]], "relaxed_in": "r²SCAN", "starting_structure": "a calculated one from the Alexandria database"}, "values": {"band_gap_eV": 1.8, "gap_type": "indirect", "least_direct_gap_eV": 1.97, "band_gap_with_spin_orbit_eV": null}, "ground_state": {"method": "r²SCAN", "program": "dft", "energy_above_hull_meV_per_atom": 107, "band_gap_eV": 0.38, "band_gap_with_spin_orbit_eV": 0.25, "magnetic_order": "antiferromagnetic"}, "notes_on_the_results": {"notes": ["HSE06 can hold up moments and open a false gap in a compound of a 4d or 5d metal that is really a metal, as many ruthenates and molybdates are.", "The remaining notes are on the crystal's structure and ground state.", "The ground state's moments on plutonium are the spins alone, without the orbital moments that spin–orbit coupling brings. The real moments on plutonium, and their order, may be quite different, or they may vanish.", "In its magnetic order, a distortion shifts atoms by up to 0.01 Å, which is averaged out in the structure that is given.", "A run with spin–orbit coupling can settle in several states, so it was started both afresh and from the saved density of a run without the coupling. The start from the density gives the values with the coupling, since it ended 21 meV per Pu atom below the fresh start, which had a gap of 0.39 eV. These starts can't rule out a still lower state. Each run that read the density was on the DFT code, and its time includes a repeat of the run that saved it."]}, "run_times": {"this_property": ["HSE06 single point with band energies, 2 runs (24 atoms, 24 k-points, bands at 7 k-points, spin-polarised): 18 to 25 min each on 16 vCPUs (Intel Xeon).", "PBEsol+U single point, 2 runs (24 atoms, 8 k-points, spin-polarised): 26 to 61 s each on 4 vCPUs (Intel Xeon).", "PBEsol+U search for the lowest filling of the orbitals (24 atoms, 8 k-points, spin-polarised, light settings): 3.8 min on 4 vCPUs (Intel Xeon).", "Together these used 12 vCPU-hours."]}}